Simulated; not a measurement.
{"formula": "Rb2PdI3F", "space_group": "Amm2", "property": "electric field gradients and quadrupole couplings", "method": {"name": "r²SCAN+rVV10", "program": "dft", "known_error": "In our tests on 74 crystals, 83 quadrupole couplings of various elements lay typically 10% from the measured ones, and within 25% four times in five, though small ones can be far off."}, "notes": ["The gradients are for atoms at rest. Vzz is the tensor's principal value of largest size. A coupling is the size of eQVzz/h, for the isotope's tabulated quadrupole moment Q (Stone, IAEA, INDC(NDS)-0833, 2021). A site's number counts its element's sites in the structure's order.", "Spin–orbit coupling is left out, which can move the gradients at and beside I. In our tests it moved some heavy elements' by next to nothing, and Bi's in Bi₂Se₃ by over half."], "caution": "The crystal's structure or ground state is in some doubt; see the notes after the results.", "structure": {"cell": {"a": 4.334, "b": 9.41, "c": 11.828}, "sites": [["Rb", "4d", 0, 0.1926, 0], ["Pd", "2b", 0.5, 0, 0.2361], ["I", "2b", 0.5, 0, 0.452], ["I", "4e", 0.5, 0.2198, 0.739], ["F", "2b", 0.5, 0, 0.0583]], "relaxed_in": "r²SCAN+rVV10", "starting_structure": "a calculated one from the Open Quantum Materials Database"}, "values": {"sites": {"Rb": {"Vzz_1e21_V_per_m2": 2.93, "asymmetry": 0.7, "isotope": "87Rb", "quadrupole_coupling_size_MHz": 9.46, "highest_NQR_line_MHz": 5.1}, "Pd": {"Vzz_1e21_V_per_m2": null}, "I1": {"Vzz_1e21_V_per_m2": 69.5, "asymmetry": 0.07, "Vzz_axis": "along c (towards a neighbouring Pd)", "isotope": "127I", "quadrupole_coupling_size_MHz": 1157, "highest_NQR_line_MHz": 347}, "I2": {"Vzz_1e21_V_per_m2": 52.6, "asymmetry": 0.07, "Vzz_axis": "along b (towards a neighbouring Pd)", "isotope": "127I", "quadrupole_coupling_size_MHz": 874, "highest_NQR_line_MHz": 262}, "F": {"Vzz_1e21_V_per_m2": 10.2, "asymmetry": 0.23}}}, "ground_state": {"method": "r²SCAN+rVV10", "program": "dft", "energy_above_hull_meV_per_atom": 50, "magnetic_order": "none"}, "notes_on_the_results": {"notes": ["In 10²¹ V/m², Vzz comes out as −15.6 (asymmetry 0.34) at Pd. That isn't given as a value, since it's what is left of large parts that cancel, on which our codes have disagreed.", "By Löwdin's projections, I1's p orbital along the axis of Vzz holds 1.46 electrons, and the two across it 1.94 each on average; I2's p orbital along the axis of Vzz holds 1.57 electrons, and the two across it 1.93 each on average. These counts move charge from anions to cations, so they compare only between sites with like neighbours, and to about 0.03 electron. In our tests such counts followed large changes of a gradient, but not always those of about 10%.", "The remaining notes are on the crystal's structure and ground state.", "In our tests on compounds of Rh, Ir, Pd, Pt or Au with oxygen or a halogen, so narrow a gap in r²SCAN+rVV10 was typically 45 to 65% narrower than HSE06's, which may itself be too wide."]}, "run_times": {"this_property": ["r²SCAN+rVV10 single point with electric field gradients (7 atoms, 168 k-points): 13 s on 4 vCPUs (AMD EPYC).", "r²SCAN+rVV10 single point (7 atoms, 168 k-points): 19 s on 4 vCPUs (AMD EPYC).", "Together these used 2.1 vCPU-minutes."]}}